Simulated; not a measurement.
{"formula": "La2Au3ZnSn4", "space_group": "P-4m2", "property": "electric field gradients and quadrupole couplings", "method": {"name": "r²SCAN", "program": "dft", "known_error": "These runs use's own PAW data, which differ from the ground state's."}, "notes": ["The gradients are for atoms at rest. Vzz is the tensor's principal value of largest size. A coupling is the size of eQVzz/h, for the isotope's tabulated quadrupole moment Q (Stone, IAEA, INDC(NDS)-0833, 2021). A site's number counts its element's sites in the structure's order.", "Spin–orbit coupling is left out, which can move the gradients at and beside Au and Sn. In our tests it moved some heavy elements' by next to nothing, and Bi's in Bi₂Se₃ by over half."], "caution": "Some of these results are doubtful; see the notes after them.", "values": {"sites": {"La": {"Vzz_1e21_V_per_m2": 5.16, "asymmetry": 0.11, "isotope": "139La", "quadrupole_coupling_size_MHz": 25.7, "highest_NQR_line_MHz": 5.51}, "Au1": {"Vzz_1e21_V_per_m2": -14.9, "asymmetry": 0.0, "Vzz_axis": "along c", "isotope": "197Au", "quadrupole_coupling_size_MHz": 197, "highest_NQR_line_MHz": 98.4}, "Au2": {"Vzz_1e21_V_per_m2": -7.92, "asymmetry": 0.06, "Vzz_axis": "along c (towards a neighbouring Sn)", "isotope": "197Au", "quadrupole_coupling_size_MHz": 105, "highest_NQR_line_MHz": 52.4}, "Zn": {"Vzz_1e21_V_per_m2": -4.33, "asymmetry": 0.0, "isotope": "67Zn", "quadrupole_coupling_size_MHz": 12.8, "highest_NQR_line_MHz": 3.83}, "Sn1": {"Vzz_1e21_V_per_m2": -14.7, "asymmetry": 0.0}, "Sn2": {"Vzz_1e21_V_per_m2": -15.2, "asymmetry": 0.0}, "Sn3": {"Vzz_1e21_V_per_m2": -0.98, "asymmetry": 0.02}}}, "structure": {"cell": {"a": 4.575, "c": 11.535}, "sites": [["La", "2g", 0, 0.5, 0.2377], ["Au", "1a", 0, 0, 0], ["Au", "2g", 0, 0.5, 0.6412], ["Zn", "1b", 0.5, 0.5, 0], ["Sn", "1c", 0.5, 0.5, 0.5], ["Sn", "1d", 0, 0, 0.5], ["Sn", "2g", 0, 0.5, 0.8701]], "relaxed_in": "r²SCAN", "starting_structure": "a calculated one from the Alexandria database"}, "ground_state": {"method": "r²SCAN", "program": "dft", "energy_above_hull_meV_per_atom": 10, "magnetic_order": "none"}, "notes_on_the_results": {"notes": ["By Löwdin's projections in the DFT code, Au1's d orbitals hold 9.65 electrons, and dxy + dx²−y² − (dxz + dyz)/2 − dz² is +0.03, with z along the axis of Vzz; Au2's d orbitals hold 9.61 electrons, and dxy + dx²−y² − (dxz + dyz)/2 − dz² is +0.01, with z along the axis of Vzz. These counts move charge from anions to cations, so they compare only between sites with like neighbours, and to about 0.03 electron. A positive imbalance makes Vzz more positive, but uneven p orbitals, which aren't counted, often outweigh it.", "The gradient at Au1 and Au2 is less sure than the known error says. Those of linear gold(I) were 11 to 38% too small, and those of square-planar gold(III) up to 1.9 mm/s off, most of all where the measured one is near zero.", "At La, Zn, Sn1, Sn2 and Sn3, a coarser mesh of k-points may change the gradient by up to a quarter, or by 0.04 × 10²¹ V/m² where it is small."]}, "run_times": {"this_property": ["r²SCAN single point with electric field gradients (10 atoms, 1,620 k-points): 4.7 min on 4 vCPUs (Intel Xeon).", "r²SCAN single point with electric field gradients on a coarser k-mesh as a check (10 atoms, 768 k-points): 48 s on 4 vCPUs (Intel Xeon).", "r²SCAN single point (10 atoms, 384 k-points): 56 s on 4 vCPUs (AMD EPYC).", "Together these used 26 vCPU-minutes."]}}